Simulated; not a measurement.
{"defect": "a vacancy of O", "place": "9.6 Å from the electrode's outer plane at interface 2, in the amorphous HfO₂", "stack": "amorphous HfO₂ between TaN(001) electrodes with 4.8 more O per nm²", "series": ["A vacancy of O, in a stack of amorphous HfO₂ between TaN(001) electrodes with 4.8 more O per nm², by its depth", "A vacancy of O in the middle of the oxide, for amorphous HfO₂ between electrodes, by the electrode"], "model": "The clean cell has 313 atoms and an area of 126 Å², with sides of 11.2 and 11.2 Å. It repeats the electrode and the oxide with no vacuum, so it's a shorted capacitor with two interfaces, whose outer planes of metal are 19.8 Å apart. The electrode is 5 atomic planes of stoichiometric rock-salt TaN(001). It has r²SCAN's lattice. The oxide has 6 O atoms beyond its formula for each interface. So thin a glass lies partly in layers along the electrodes. The learned potential PET-MAD melted the oxide and cooled it over 19 ps to its bulk's density, with springs that kept the electrode whole and the layers from mixing. r²SCAN took the lowest of 3 such stacks, tried 14 local disturbances on it (none of the last round lowered it by over 0.06 eV), and relaxed its atoms and period. It is one model, and a real interface has many structures. A barrier comes from a straight line through the oxide's inner potentials, extended towards the metal, though in a glass they can bend. ", "method": "Plane-wave PAW DFT, with waves that fade out about a cutoff of 510 eV and end at 561, a shifted 2×2×1 k-mesh and 0.2 eV of Gaussian smearing, extrapolated to none. The meta-GGA r²SCAN and the screened hybrid HSE06 each relaxed all the atoms, and the meta-GGA LAK is a single point on r²SCAN's structures. Each functional's last run had a search for lower electronic states, and a free spin unless a note says otherwise. A hybrid gives the oxide the widest gap of these, and is the least suited to the metal. The learned potential PET-MAD relaxed 11 starts at this site. r²SCAN relaxed 3 of the resulting forms and the unrelaxed site, and then the lowest with its ions moved as for a higher and a lower charge. HSE06 began from r²SCAN's lowest, from any near rival of another charge, from the unrelaxed site, and with those moves if a level lay near the Fermi level. Before r²SCAN's lowest form was chosen, another learned potential relaxed 64 distortions of the best so far, which gave no new form to try. The lattice is the clean stack's. Every formation energy includes r²SCAN's step to a 4×4×1 mesh, which is +0.00 eV. The oxide's band edges are its bulk's in the same functional, lined up by the potential at its inner atoms. A glass's lie in the tails of its bands. The cell is neutral, so any charge on the defect comes from the electrodes, whose Fermi level sets it. Every value is for this cell's 8.0 × 10¹³ defects per cm², with no correction to a lone defect. Inside the oxide that density favours smaller charges, lowers a positive defect's levels and raises a negative one's. No value has vibrations or temperature.", "known_errors": "Against 10 measured barriers for electrons, in stacks with stoichiometric interfaces, HSE06 was 1.34 eV off on average (42% of their size), mostly too low. That failed our check, as it did no better between like cases than predicting no change. Against 8 measured barriers for electrons, in stacks with oxidised interfaces, HSE06 was 0.80 eV off on average (25% of their size), mostly too low. That failed our check, as it did no better between like cases than predicting no change. A defect's shift of the barrier had the measured sign in 9 of 9 cases in HSE06, as a median over sites, though 7 of those medians were under 0.1 eV. No formation energy or size of a shift was checked. Where this model's barriers differ from a real gate's, a defect inside the oxide can take another charge there, and its energy differs by about its charge times that. In r²SCAN, doubling the cell's area (at one k-point) lowered the formation energies of charged defects inside the oxide by 0.07 to 0.21 eV in HfO₂ (four cases, averaging 3.5% of their mean size) and by 0.4 to 0.5 eV in SiO₂ (three, 23%). It moved two in amorphous Al₂O₃ by −0.1 and +0.7 eV, the second of which had rebuilt the small cell's glass, and two at an interface by up to 0.06 eV. A harder search, from other random starts, agreed within 0.02 eV in 22 of 23 sampled cases, and lowered one O vacancy in a glass by 1.4 eV (23%). Both used only PET-MAD. Further starts from another learned potential lowered 5 of 50 cases by over 0.1 eV, by a median of 0.4 eV (19%) and up to 4.8, and the method says whether this case had those. No search annealed, so a lower form can still be missed, above all in a glass.", "notes": ["In HSE06, LAK and r²SCAN the program warned that some Bader basins are unstable, as they can be in a metal, so those atoms' charges are less sure."], "conventions": "A formation energy exchanges atoms with O₂ molecules. Edges and peaks count from the Fermi level, and the near atoms' places from the defect, with z rising through the oxide from interface 1 to 2. The barrier runs from the Fermi level to the oxide's conduction edge, and HSE06's is for its own relaxed stack. The bands' shift fades towards a far electrode because the two are shorted. A peak is one in the density of Kohn–Sham states on the oxide's atoms near the defect, between −5 and +2.8 eV, and isn't a charge transition level. An orbital of both spins that lay wholly on those atoms would count as two states. The defect's charge state counts from the clean site, and is inferred from the count of electrons, the spin and the electrode's gain of Bader electrons, where those agree. Other charge states are given if they were found within 0.7 eV in r²SCAN, or 0.35 in HSE06. The electrode's gain is a tenth to four fifths of the charge, since the oxide's polarisation offsets part of it, and its outer layer can take part. The energy of moving this site's O atom elsewhere is the vacancy's formation energy plus that of the O in its new place, in a separate cell with r²SCAN's structure, so the two don't interact. A negative scavenging energy means that the electrode's interior would take it. An O that is added at the interface often takes another's site and pushes that one along it or into the oxide, so its energy depends on this model's structure.", "the_site_in_the_clean_stack_in_r²SCAN": [{"atom": "O264", "bonds_angstrom": ["Hf 2.05", "Hf 2.09", "Hf 2.13", "Hf 2.19"], "bader_charge": -1.37}], "formation_energy_eV": {"HSE06": 5.79, "LAK": 5.91, "r²SCAN": 6.06}, "inferred_charge_state": {"HSE06": "0", "LAK": "0", "r²SCAN": "0"}, "scavenging_energies_eV": {"in a vacancy of N that the electrode already has": {"HSE06": 4.24, "LAK": 4.28, "r²SCAN": 4.15}}, "moving_its_O_to_the_nearer_interface_eV": {"HSE06": 3.26, "LAK": 3.02, "r²SCAN": 3.2}, "agreement_of_the_functionals": {"formation_energy": "the same sign in all, with a spread of 0.27 eV, or 5% of its mean size"}, "relaxed_structure": {"HSE06": {"bonds_angstrom": {"Hf201": {"O296": 2.08, "O281": 2.08, "O225": 2.09, "O207": 2.12, "O295": 2.18, "O262": 2.32}, "Hf282": {"O154": 2.01, "O186": 2.02, "O262": 2.17, "O155": 2.18, "O280": 2.23, "O249": 2.35}, "Hf301": {"O134": 1.93, "O253": 2.11, "O221": 2.2, "O207": 2.25, "O249": 2.37, "O257": 2.44, "O155": 2.73}, "Hf266": {"O225": 2.0, "O154": 2.01, "O233": 2.07, "O297": 2.11, "O257": 2.13, "O161": 2.82}}, "distances_across_the_vacancy_angstrom": {"Hf201–Hf301": {"now": 3.21, "clean": 3.26}, "Hf282–Hf266": {"now": 3.3, "clean": 3.36}, "Hf201–Hf266": {"now": 3.36, "clean": 3.41}, "Hf282–Hf301": {"now": 3.33, "clean": 3.48}, "Hf201–Hf282": {"now": 3.38, "clean": 3.57}, "Hf301–Hf266": {"now": 3.58, "clean": 3.63}}, "largest_move_of_a_host_atom_angstrom": {"within 5 Å": 0.18, "beyond": 0.08}, "near_atoms_angstrom": {"Hf201": [1.95, -0.09, -0.09], "Hf282": [-0.79, 0.55, 1.79], "Hf301": [-0.53, 1.48, -1.39], "Hf266": [-0.84, -1.94, -0.38], "O225": [1.1, -1.82, -0.89], "O154": [-1.68, -1.18, 1.27], "O257": [-1.86, -0.55, -1.62], "O262": [1.35, 0.75, 2.0], "O207": [1.56, 1.91, -0.68], "O249": [-2.31, 1.3, 0.16], "O155": [-0.53, 2.6, 1.1], "O134": [0.23, 0.44, -2.84], "O296": [3.01, -1.6, 0.85], "O281": [2.99, -0.42, -1.86], "O186": [-0.44, -0.47, 3.5], "O297": [-0.97, -2.76, -2.32], "Hf158": [1.46, 3.0, 1.83], "O161": [1.06, -3.52, 0.99], "O221": [-2.48, 1.94, -2.28], "O295": [3.98, 0.68, 0.08], "O233": [-1.52, -3.74, 0.36], "O280": [-2.26, 1.77, 2.94], "O253": [-0.35, 3.33, -2.39]}}, "r²SCAN": {"bonds_angstrom": {"Hf201": {"O296": 2.08, "O281": 2.08, "O225": 2.09, "O207": 2.12, "O295": 2.18, "O262": 2.32}, "Hf282": {"O154": 2.0, "O186": 2.02, "O262": 2.17, "O155": 2.19, "O280": 2.23, "O249": 2.35}, "Hf301": {"O134": 1.94, "O253": 2.11, "O221": 2.2, "O207": 2.26, "O249": 2.35, "O257": 2.44, "O155": 2.66}, "Hf266": {"O154": 2.0, "O225": 2.01, "O233": 2.07, "O297": 2.1, "O257": 2.15, "O161": 2.69}}, "distances_across_the_vacancy_angstrom": {"Hf201–Hf301": {"now": 3.2, "clean": 3.26}, "Hf282–Hf266": {"now": 3.3, "clean": 3.36}, "Hf201–Hf266": {"now": 3.35, "clean": 3.41}, "Hf282–Hf301": {"now": 3.3, "clean": 3.46}, "Hf201–Hf282": {"now": 3.39, "clean": 3.57}, "Hf301–Hf266": {"now": 3.61, "clean": 3.65}}, "largest_move_of_a_host_atom_angstrom": {"within 5 Å": 0.19, "beyond": 0.11}}}, "electrons": {"HSE06": {"oxide_edges_nearest_the_defect_in_the_clean_stack_eV": {"valence": -3.95}, "those_edges_as_the_layer_of_defects_shifts_them_eV": {"valence": -3.93, "conduction": 1.62}, "peaks_that_it_adds_in_that_gap": [{"eV": -1.45, "state": "filled", "states_on_the_near_atoms": 1.8, "mostly_on": ["Hf201", "Hf282", "Hf301", "Hf266"]}, {"eV": 1.5, "state": "empty", "states_on_the_near_atoms": 1.6, "mostly_on": ["Hf201", "Hf301", "Hf282", "Hf266"]}], "bader_electrons_gained_by_the_electrode": 0.02, "bader_charges": {"Hf201": 2.19, "Hf282": 2.38, "Hf301": 2.48, "Hf266": 2.6}, "their_changes_from_the_clean_stack": {"Hf201": -0.56, "Hf282": -0.34, "Hf301": -0.24, "Hf266": -0.15}, "spin_on_the_near_atoms_muB": 0.0, "shift_of_the_oxide's_bands_eV_by_distance_from_that_interface": {"4 Å": 0.0, "7 Å": 0.01, "10 Å": 0.02, "13 Å": 0.02, "16 Å": 0.01}}, "LAK": {"oxide_edges_nearest_the_defect_in_the_clean_stack_eV": {"valence": -3.36}, "those_edges_as_the_layer_of_defects_shifts_them_eV": {"valence": -3.38, "conduction": 1.2}, "peaks_that_it_adds_in_that_gap": [{"eV": -1.34, "state": "filled", "states_on_the_near_atoms": 1.8, "mostly_on": ["Hf201", "Hf282", "Hf301", "Hf266"]}, {"eV": 1.1, "state": "empty", "states_on_the_near_atoms": 1.5, "mostly_on": ["Hf201", "Hf301", "Hf266", "Hf282"]}], "bader_electrons_gained_by_the_electrode": 0.0, "bader_charges": {"Hf201": 2.17, "Hf282": 2.37, "Hf301": 2.49, "Hf266": 2.62}, "their_changes_from_the_clean_stack": {"Hf201": -0.59, "Hf282": -0.36, "Hf301": -0.23, "Hf266": -0.14}, "spin_on_the_near_atoms_muB": 0.0, "shift_of_the_oxide's_bands_eV_by_distance_from_that_interface": {"4 Å": -0.01, "7 Å": -0.01, "10 Å": -0.01, "13 Å": 0.01, "16 Å": 0.0}}, "r²SCAN": {"oxide_edges_nearest_the_defect_in_the_clean_stack_eV": {"valence": -3.22}, "those_edges_as_the_layer_of_defects_shifts_them_eV": {"valence": -3.24, "conduction": 1.21}, "peaks_that_it_adds_in_that_gap": [{"eV": -1.16, "state": "filled", "states_on_the_near_atoms": 1.8, "mostly_on": ["Hf201", "Hf282", "Hf301", "Hf266"]}, {"eV": 1.08, "state": "empty", "states_on_the_near_atoms": 1.4, "mostly_on": ["Hf201", "Hf301", "Hf282", "Hf266"]}], "bader_electrons_gained_by_the_electrode": 0.0, "bader_charges": {"Hf201": 2.2, "Hf282": 2.31, "Hf301": 2.42, "Hf266": 2.55}, "their_changes_from_the_clean_stack": {"Hf201": -0.51, "Hf282": -0.37, "Hf301": -0.24, "Hf266": -0.16}, "spin_on_the_near_atoms_muB": 0.0, "shift_of_the_oxide's_bands_eV_by_distance_from_that_interface": {"4 Å": -0.01, "7 Å": -0.01, "10 Å": -0.01, "13 Å": 0.01, "16 Å": 0.0}}}, "run_times": ["search of the defect's forms with the learned potential PET-MAD, 5 runs (312 to 314 atoms): 271 to 618 s each on 16 vCPUs (AMD EPYC, Intel Xeon).", "relaxation with r²SCAN, 25 runs (312 to 314 atoms): 172 to 3,011 s each on 32 vCPUs (AMD EPYC, Intel Xeon).", "single point with r²SCAN, 12 runs (312 to 314 atoms): 462 to 2,827 s each on 32 vCPUs (AMD EPYC, Intel Xeon).", "relaxations with a learned potential, and not DFT, 5 runs (312 to 314 atoms): 10 to 16 s each on one shared H100.", "single point with HSE06, 6 runs (312 to 314 atoms): 288 to 402 s each on one H200.", "relaxation with HSE06, 5 runs (312 to 313 atoms): 64 to 246 s each on one H200.", "single point with HSE06 (313 atoms): 336 s on one H100.", "single point with LAK, 6 runs (312 to 314 atoms): 1,444 to 3,982 s each on 32 vCPUs (AMD EPYC, Intel Xeon).", "survey of an interstitial's places with the learned potential PET-MAD, 2 runs (314 atoms): 251 to 412 s each on 16 vCPUs (AMD EPYC).", "single point with PBEsol, 5 runs (312 to 314 atoms): 758 to 2,177 s each on 32 vCPUs (AMD EPYC)."]}